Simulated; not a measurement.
{"series": "Core levels of the products of the adsorption of compounds of Ta on bare Mo(110)", "what_changes": "the ligands", "about": "These values are gathered from the members' own records, and the series may have further members that aren't given here. A pair of members is compared in the methods that have both. The methods disagree on it if two put it in opposite orders, each by more than any stated margin, and it's otherwise too close to tell if one is within that margin. Signs are counted likewise. A percentage is null where the mean size is within the margin. Agreement between methods doesn't show that they're right.", "quantities": [{"quantity": "Ta 4f7/2 binding energy from the Fermi level, in eV", "methods_and_checks": ["Plane-wave PAW DFT in VASP 6.6.1, as the difference of total energies with and without a core hole, corrected on a surface for the hole's periodic images. Each functional takes the same structure, which r²SCAN+rVV10 in our DFT code relaxed, mostly from a learned potential's proposal. Each element's binding energies are tied to one measured line, so the functionals' agreement on their size shows little, and it's their changes between members that test them. The runs have a frozen core, and on our test molecules r²SCAN's 2p shifts of Al, Si, P and S were on average 6 to 7% larger than all-electron PySCF's, by up to 0.6 eV, and some metals' were off by as large a share or more. A small shift whose initial- and final-state parts nearly cancel can be off by a larger one. A member with unlike atoms of an element gives the sort that its note names. Unless the quantity names an element, that atom can be of another element from one member to the next, as the one that binds comes first. Outside metals each face has its own zero, its vacuum level, so a change of binding energy between faces includes that of their potentials, and spectra wouldn't show it as it stands. Members can differ in their site and coverage, and their own records have the known errors."], "members": [{"member": "TaCl5", "note": "4f7/2 of Ta in Cl3Ta, bonded to 3 Cl, and to 4 Mo of the surface; its sort is unchecked against measurements", "r²SCAN": 23.61, "RPBE": 23.45, "PBEsol": 23.41}, {"member": "Ta(NMe2)5", "note": "4f7/2 of Ta in C8H24N4Ta, bonded to 4 N, and to 2 Mo of the surface; its sort is unchecked against measurements", "r²SCAN": 23.65, "RPBE": 23.49, "PBEsol": 23.43}], "agreement": {"margin": 0.1, "all methods": {"on_each_member's_sign": {"agree": 2, "disagree": 0}, "on_each_pair's_order": {"agree": 0, "disagree": 0, "too_close_to_tell": 1}}, "RPBE against r²SCAN": {"on_each_member's_sign": {"agree": 2, "disagree": 0}, "on_each_pair's_order": {"agree": 0, "disagree": 0, "too_close_to_tell": 1}, "mean_difference": -0.16, "mean_absolute_difference_as_percent_of_the_mean_size": 0.7, "mean_absolute_difference_in_changes_between_members_as_percent_of_their_mean_size": null}, "PBEsol against r²SCAN": {"on_each_member's_sign": {"agree": 2, "disagree": 0}, "on_each_pair's_order": {"agree": 0, "disagree": 0, "too_close_to_tell": 1}, "mean_difference": -0.21, "mean_absolute_difference_as_percent_of_the_mean_size": 0.9, "mean_absolute_difference_in_changes_between_members_as_percent_of_their_mean_size": null}}}, {"quantity": "shift of the named atom's line from the free molecule's, in eV", "methods_and_checks": ["Plane-wave PAW DFT in VASP 6.6.1, as the difference of total energies with and without a core hole, corrected on a surface for the hole's periodic images. Each functional takes the same structure, which r²SCAN+rVV10 in our DFT code relaxed, mostly from a learned potential's proposal. Each element's binding energies are tied to one measured line, so the functionals' agreement on their size shows little, and it's their changes between members that test them. The runs have a frozen core, and on our test molecules r²SCAN's 2p shifts of Al, Si, P and S were on average 6 to 7% larger than all-electron PySCF's, by up to 0.6 eV, and some metals' were off by as large a share or more. A small shift whose initial- and final-state parts nearly cancel can be off by a larger one. A member with unlike atoms of an element gives the sort that its note names. Unless the quantity names an element, that atom can be of another element from one member to the next, as the one that binds comes first. Outside metals each face has its own zero, its vacuum level, so a change of binding energy between faces includes that of their potentials, and spectra wouldn't show it as it stands. Members can differ in their site and coverage, and their own records have the known errors."], "members": [{"member": "TaCl5", "note": "4f7/2 of Ta in Cl3Ta, bonded to 3 Cl, and to 4 Mo of the surface; counted from free TaCl5's Ta bonded to 5 Cl; its sort is unchecked against measurements", "r²SCAN": -5.61, "RPBE": -5.41, "PBEsol": -5.1}, {"member": "Ta(NMe2)5", "note": "4f7/2 of Ta in C8H24N4Ta, bonded to 4 N, and to 2 Mo of the surface; counted from free Ta(NMe2)5's Ta bonded to 5 N; its sort is unchecked against measurements", "r²SCAN": -1.09, "RPBE": -1.07, "PBEsol": -0.73}], "agreement": {"margin": 0.1, "all methods": {"on_each_member's_sign": {"agree": 2, "disagree": 0}, "on_each_pair's_order": {"agree": 1, "disagree": 0}}, "RPBE against r²SCAN": {"on_each_member's_sign": {"agree": 2, "disagree": 0}, "on_each_pair's_order": {"agree": 1, "disagree": 0}, "mean_difference": 0.11, "mean_absolute_difference_as_percent_of_the_mean_size": 3.3, "mean_absolute_difference_in_changes_between_members_as_percent_of_their_mean_size": 4.0}, "PBEsol against r²SCAN": {"on_each_member's_sign": {"agree": 2, "disagree": 0}, "on_each_pair's_order": {"agree": 1, "disagree": 0}, "mean_difference": 0.435, "mean_absolute_difference_as_percent_of_the_mean_size": 13.0, "mean_absolute_difference_in_changes_between_members_as_percent_of_their_mean_size": 3.3}}}, {"quantity": "shift from the substrate's own line, of a surface atom that the species has changed, in eV", "methods_and_checks": ["Plane-wave PAW DFT in VASP 6.6.1, as the difference of total energies with and without a core hole, corrected on a surface for the hole's periodic images. Each functional takes the same structure, which r²SCAN+rVV10 in our DFT code relaxed, mostly from a learned potential's proposal. Each element's binding energies are tied to one measured line, so the functionals' agreement on their size shows little, and it's their changes between members that test them. The runs have a frozen core, and on our test molecules r²SCAN's 2p shifts of Al, Si, P and S were on average 6 to 7% larger than all-electron PySCF's, by up to 0.6 eV, and some metals' were off by as large a share or more. A small shift whose initial- and final-state parts nearly cancel can be off by a larger one. A member with unlike atoms of an element gives the sort that its note names. Unless the quantity names an element, that atom can be of another element from one member to the next, as the one that binds comes first. Outside metals each face has its own zero, its vacuum level, so a change of binding energy between faces includes that of their potentials, and spectra wouldn't show it as it stands. Members can differ in their site and coverage, and their own records have the known errors."], "members": [{"member": "TaCl5", "note": "3d5/2 of surface Mo bonded to 10 Mo, and to Cl of the species; its sort is unchecked against measurements", "r²SCAN": -0.15, "RPBE": -0.17, "PBEsol": -0.16}, {"member": "Ta(NMe2)5", "note": "3d5/2 of surface Mo bonded to 10 Mo, and to N of the species; its sort is unchecked against measurements", "r²SCAN": -0.17, "RPBE": -0.18, "PBEsol": -0.18}], "agreement": {"margin": 0.1, "all methods": {"on_each_member's_sign": {"agree": 2, "disagree": 0}, "on_each_pair's_order": {"agree": 0, "disagree": 0, "too_close_to_tell": 1}}, "RPBE against r²SCAN": {"on_each_member's_sign": {"agree": 2, "disagree": 0}, "on_each_pair's_order": {"agree": 0, "disagree": 0, "too_close_to_tell": 1}, "mean_difference": -0.015, "mean_absolute_difference_as_percent_of_the_mean_size": 9.4, "mean_absolute_difference_in_changes_between_members_as_percent_of_their_mean_size": null}, "PBEsol against r²SCAN": {"on_each_member's_sign": {"agree": 2, "disagree": 0}, "on_each_pair's_order": {"agree": 0, "disagree": 0, "too_close_to_tell": 1}, "mean_difference": -0.01, "mean_absolute_difference_as_percent_of_the_mean_size": 6.2, "mean_absolute_difference_in_changes_between_members_as_percent_of_their_mean_size": null}}}]}